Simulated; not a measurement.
{"formula": "HfVSi2O7", "space_group": "C2", "property": "refractive index and optical absorption", "method": {"name": "r²SCAN+U by independent particles, moved to HSE06's gap, without excitons, local fields, phonons or spin–orbit coupling", "program": "dft", "known_error": "We have no test on magnets, and in our tests on 54 other crystals with direct gaps over 1.2 eV, it missed the refractive index measured below the gap by 3% on average."}, "notes": ["In a magnet one shift for all transitions is crude, and those within an ion's own shell, which colour many such crystals, are missing.", "The onsets share the error of HSE06's gap. In our tests on seven magnetic oxides of Ti or V, HSE06's gap was 0.9 to 2.2 eV wider than the measured one.", "The remaining notes are on the crystal's structure and ground state.", "In our tests on oxides, the gap in r²SCAN with a U missed measured ones by 0.5 eV on average, and was about as often too wide as too narrow.", "r²SCAN+U can choose the wrong magnetic order, or give one to a crystal that really has none."], "structure": {"cell": {"a": 6.549, "b": 8.505, "c": 4.71, "beta": 102.14}, "sites": [["Hf", "2a", 0, 0, 0], ["V", "2a", 0, 0.3754, 0], ["Si", "4c", 0.2219, 0.6847, 0.4091], ["O", "2b", 0, 0.6733, 0.5], ["O", "4c", 0.1119, 0.1847, 0.2809], ["O", "4c", 0.2226, 0.8441, 0.2149], ["O", "4c", 0.2504, 0.0303, 0.7838]], "relaxed_in": "r²SCAN+U (U = 1 eV on V)", "starting_structure": "a calculated one from the Open Quantum Materials Database"}, "values": {"refractive_index_at_long_wavelengths": 1.79, "electronic_permittivity": 3.21, "refractive_index_at_589_nm": 1.82, "refractive_index_at_589_nm_by_polarisation": {"at 4° from c": 1.78, "along b": 1.84, "nearly perpendicular to the bc plane": 1.84}, "birefringence_at_long_wavelengths": 0.05, "birefringence_at_589_nm": 0.056, "abbe_number": 43, "onset_of_direct_absorption_at_1_per_μm_eV": 3.89, "onset_above_band_gap_eV": 0.37, "onset_of_direct_absorption_at_10_per_μm_eV": 4.26, "direct_absorption_at_589_nm_per_μm": 0, "efficiency_of_an_ideal_solar_cell_0.5_μm_thick_by_direct_absorption_percent": 0.2}, "ground_state": {"method": "r²SCAN+U", "program": "dft", "energy_above_hull_meV_per_atom": 48, "magnetic_order": "antiferromagnetic"}, "notes_on_the_results": {"notes": ["Every transition is moved up by 0.97 eV, which makes the least direct gap 3.55 eV, as in HSE06. The band gap in HSE06 is 3.52 eV, and without phonons nothing is absorbed between the two.", "The transition across r²SCAN+U's least direct gap is forbidden or nearly so: its Kane energy 2|p|²/m is under 0.01 eV. No transition at that point up to 3.0 eV higher has a mean Kane energy of 1 eV.", "Direct absorption that is under 1 per μm, but can still matter in a thick piece, begins at the least direct gap of 3.55 eV.", "Some polarisation reaches 1 per μm at 3.83 eV, and at 4.10 eV all of them do, a spread of 0.27 eV. The first polarisation lies along b and the last nearly perpendicular to the ab plane, 90° apart.", "Up to 11 eV, the mean ε₂, smoothed, has peaks of 0.71 at 4.3 eV, 3.4 at 8.0 eV and 3.5 at 9.6 eV."]}, "run_times": {"this_property": ["HSE06 single point with band energies (22 atoms, 36 k-points, bands at 5 k-points, spin-polarised): 1.8 min on 16 vCPUs (AMD EPYC).", "r²SCAN+U single point with independent-particle optics, 2 runs (22 atoms, 180 k-points, spin-polarised): 51 s (1 k-point for the optics, 53 empty bands) and 19 min (79 empty bands) on 16 vCPUs (AMD EPYC).", "Together these used 5.8 vCPU-hours."]}}